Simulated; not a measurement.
{"property": "binding of a point defect to a dislocation", "host": "ZnS", "host_structure": "zinc-blende", "dislocation": "30° Shockley partial", "burgers_vector": "1/6⟨112⟩, 2.20 Å long", "line": "⟨110⟩", "glide_plane": "{111}", "core": "Zn core", "form": "glide set, unreconstructed", "defect": "interstitial Ag", "series": ["Interstitials at the 30° Shockley partial (Zn core) in ZnS, by defect", "Interstitial Ag at the dislocations of ZnS, by dislocation"], "definition": "The defect's energy in the perfect crystal less that at its best place found at the core, each over the same cell without it, so that a positive value means attraction. The defect is defined by the atoms added and removed, and may take any shape. The main value has the Fermi level at the middle of each method's own gap, and on each side the charge that HSE06 makes stable there, among those found. The cores' own bands keep their filling.", "cell": "A periodic cell of 576 atoms, 15.2 Å long along the line, has two straight dislocations of opposite sign, joined by a ribbon of intrinsic stacking fault. Each lies 18 Å from the nearest other, and the cell was strained to cancel its mean stress, except along the line. The two cores are chemically unlike, and can carry opposite charges, which shifts each one's electrostatic potential. One dislocation takes the defect.", "method": "Plane-wave PAW DFT in our DFT code, at 0 K, with no vibrations or spin–orbit coupling. Every run has a cutoff of 330 eV (the middle of its fade, and below the program's default for many elements) and Gaussian smearing of 0.01 eV. r²SCAN relaxed the structures, at its own lattice. The values in HSE06 and a dielectric-dependent r²SCAN hybrid (18.4% exact exchange, which is 1/ε∞ in r²SCAN) are single points on those. Each supercell's energy follows our DFT code's search for lower electronic states, magnetic ones included. The reference is a perfect supercell of 576 atoms with the same length along the line. Forces are under 0.02 eV/Å, at the k-point (¼, ¼, ¼). Charged cells have Kumagai and Oba's correction, with r²SCAN's static permittivity (a mean of 8.5), and the two cells are aligned by the potential at the atoms farthest from the cores. A charge counts only where our own test finds its carriers bound to the defect, and not spread through the cell or along a core. A carrier that only a hybrid's own relaxation would trap is missed.", "search": "At the core the learned potential PET-MAD made 96 relaxations, from unlike hollows and other places and from random leaps. At each charge of the main search another learned potential relaxed 76 starts. In 192 more in all, the interstitial had changed places with a near atom. DFT relaxed 36 structures: the lowest of those, and at other charges its own lowest and some with a bond opened, and some for their likeness to the crystal's best. The perfect crystal was searched likewise, with 15 in DFT.", "known_errors": "This kind of calculation missed its small check against measurements. In Si, r²SCAN binds neutral O 44% and neutral B 90% more strongly than measured, and neutral Au 53% more weakly, though measurements average over sites. A weaker check of sites, mostly against images of nitride alloys, passed with 9 of 10: in eight cases in GaN, AlN and diamond (four from one experiment) r²SCAN puts the solute on the observed side of the core, as its size alone would, and in GaN it picks the dislocation that gathers more Al, but not the one that gathers more Mg. Binding energies in other hosts, and the charge levels, are unchecked. In 15 repeats, a cell with 1.8 times the atoms changed r²SCAN's binding by 0.025 eV (3%) on average, and by up to 0.08 eV (20%) for a charged dopant in GaAs. In 5, a longer line changed it by 0.016 eV (1%) on average. In 29 random cases, two searches from different seeds, one twice as wide and neither with exchanges of atoms, gave main values within 0.05 eV in 25. For a vacancy and an interstitial in SiC they differed by 0.6 and 0.7 eV (19 and 66%). In 6 cases the energy at some charge differed by over 0.1 eV, so the other charges and the levels are less sure. On 67 bindings in 14 semiconductors, r²SCAN in VASP differed by 0.024 eV (2%) on average, and at most by 0.18 eV (43%), for Cu in InP. That leaves out five in which VASP ended in another spin state, and those in which it gave no value. In 58 tests of r²SCAN, PBEsol and RPBE on small cells, these settings gave forces within 0.5% of those at 600 eV with the default cores.", "doubts": ["A charged defect's binding here includes the electrostatic potential of a charged line, which depends on the distance to the other core, and in a real crystal on its screening."], "charge": {"at_the_core": 1, "in_the_perfect_crystal": 1}, "binding_energy_eV": {"r²SCAN": 0.21, "HSE06": 0.18, "dielectric-dependent r²SCAN hybrid": 0.18}, "agreement": "All find attraction. They span 0.03 eV, or 16% of their mean size.", "by_charge": {"+3": {"r²SCAN at the core": "changes the other dislocation's bonds, probably by passing carriers to it", "r²SCAN in the perfect crystal": "leaves holes in a band"}, "+1": {"r²SCAN at the core": "4 S + 4 Zn at 2.56–3.01 Å, 0.0 μB", "r²SCAN in the perfect crystal": "4 Zn + 6 S at 2.56–2.75 Å, 0.0 μB", "binding_eV": {"r²SCAN": 0.21, "HSE06": 0.18}}, "0": {"r²SCAN at the core": "4 S + 4 Zn at 2.53–2.91 Å, 1.0 μB", "r²SCAN in the perfect crystal": "3 S + 2 Zn at 2.37–2.92 Å, 1.0 μB", "binding_eV": {"r²SCAN": 1.65, "HSE06": 1.65}}, "−1": {"r²SCAN at the core": "2 S + 4 Zn at 2.40–2.93 Å, 0.0 μB", "r²SCAN in the perfect crystal": "3 S + 1 Zn at 2.38–2.52 Å, 0.0 μB", "binding_eV": {"r²SCAN": 2.96, "HSE06": 3.0}}, "−2": {"r²SCAN at the core": "5 S + 3 Zn at 2.56–3.12 Å, 1.0 μB, but not stable while the clean core is neutral, so the core itself may hold these carriers", "r²SCAN in the perfect crystal": "not calculated"}, "−3": {"r²SCAN at the core": "4 S + 4 Zn at 2.59–3.23 Å, 0.0 μB, but not stable while the clean core is neutral, so the core itself may hold these carriers", "r²SCAN in the perfect crystal": "leaves electrons in a band"}}, "charge_levels": {"about": "Transitions between the charges that count, in eV above the perfect crystal's valence edge, so with no shallow, hydrogen-like ones. HSE06 has only the charges that r²SCAN makes stable, or nearly so, in or near its gap, at the core or in the crystal. The core's are given only within the window in which the clean core stays neutral, as judged by the clean array's bands and by opening or forming a bond to trap two carriers, with like trials of one.", "r²SCAN": {"crystal's_gap": 2.71, "in_the_perfect_crystal": {"+1/−1": 2.66}, "window": [0.99, 1.88], "at_the_core": {"+1/−1": 1.28}, "binding_eV_with_the_Fermi_level_at_the_window's_ends": [0.21, 1.41]}, "HSE06": {"crystal's_gap": 3.38, "in_the_perfect_crystal": {"+1/−1": 3.23}, "window": [1.05, 2.42], "at_the_core": {"+1/−1": 1.82}, "binding_eV_with_the_Fermi_level_at_the_window's_ends": [0.18, 1.38]}}, "by_place": {"about": "r²SCAN's binding at each unlike place that it relaxed, with the charge +1 there and in the perfect crystal.", "columns": ["x from the core's middle (Å)", "y", "the clean site's volume (% over the crystal's)", "nearest atoms", "binding (eV)"], "rows": [[0.1, -1.6, 5.2, "4 S + 4 Zn at 2.56–3.01 Å", 0.21], [-3.4, -1.3, 0.8, "4 S + 4 Zn at 2.41–3.01 Å", 0.06], [4.1, -2.2, 2.2, "6 S + 6 Zn at 2.59–3.19 Å", -0.04], [-2.2, 3.9, -1.2, "4 Zn + 6 S at 2.53–2.95 Å", -0.42]]}, "structures_in_r²SCAN": {"about": "Of the main states. Atoms are given in Å from the guest, with z along the line, and at the core y normal to {111}. The crystal's nearest neighbours are 2.33 Å apart. An interstitial's clean site is the six nearest atoms of the clean cell. A Löwdin charge depends on its basis, and suits only a comparison of the two places.", "clean_core": {"period_ang": 3.81, "in_7.62_ang_of_line": {"rings_of_3_4_5_or_7_atoms": {}, "atoms_without_their_four_usual_neighbours": {"Zn bonded to 3 S": 2}}, "shortest_and_longest_bonds_ang": {"Zn–S": [2.24, 2.41]}, "least_and_greatest_bond_angle_deg": [95, 126]}, "at_the_core": {"ang_from_the_core's_middle": 1.7, "side": "away from the extra half-plane (stretched)", "clean_site's_Voronoi_volume_percent_over_the_crystal's": 5.2, "electron's_potential_energy_at_the_clean_site_over_the_far_atoms'_eV": -0.67, "nearest_atoms": "4 S + 4 Zn at 2.56–3.01 Å", "host_atoms_that_moved_over_0.3_bonds": 0, "Lowdin_charge_e": 0.54, "moment_added_to_the_cell_muB": 0.0, "charge_correction_eV": 0.08, "atoms": ["Ag 0.00 0.00 0.00", "S 1.89 0.74 1.56", "S -2.06 0.77 -1.31", "S -0.60 -2.36 0.96", "Zn -0.15 1.89 -1.92", "Zn -1.88 -1.74 -1.09", "Zn 1.74 -1.78 1.31", "Zn -0.04 1.85 2.13", "S 1.80 0.78 -2.29", "S -1.99 0.78 2.54", "Zn 3.04 1.62 -0.36", "Zn 1.66 -1.63 -2.57", "Zn -3.20 1.62 0.61", "Zn -1.79 -1.60 2.84", "S 2.78 -2.38 -0.66", "S -0.59 -2.31 -2.90"]}, "in_the_perfect_crystal": {"nearest_atoms": "4 Zn + 6 S at 2.56–2.75 Å", "host_atoms_that_moved_over_0.3_bonds": 0, "Lowdin_charge_e": 0.56, "moment_added_to_the_cell_muB": 0.0, "charge_correction_eV": 0.08, "atoms": ["Ag 0.00 0.00 0.00", "Zn -2.41 -0.86 0.00", "Zn 1.22 -0.86 2.09", "Zn 0.01 2.57 0.00", "Zn 1.22 -0.86 -2.09", "S -2.23 1.58 0.00", "S 1.13 1.58 -1.94", "S -1.11 -1.59 -1.94", "S -1.11 -1.59 1.94", "S 1.13 1.58 1.93", "S 2.25 -1.59 0.00"]}}, "run_times": ["r²SCAN relaxation of the host alone in the dipole's cell, with a search for lower electronic states, in our DFT code (576 atoms): 43 s on one H100.", "a search of a defect's sites and shapes, with the learned potential PET-MAD, 2 runs (576 atoms): 311 to 755 s each on 16 vCPUs (AMD EPYC).", "r²SCAN relaxation of the defect in the dipole's cell, with a search for lower electronic states, in our DFT code, 36 runs (577 atoms): 49 to 420 s each on one H100.", "relaxations with a learned potential, and not DFT, 16 runs (577 atoms): 8 to 26 s each on one shared H100.", "r²SCAN relaxation of the host after the guest has left, in the dipole's cell, with a search for lower electronic states, in our DFT code, 6 runs (576 atoms): 47 to 63 s each on one H100.", "HSE06 single point of the defect in the dipole's cell, with a search for lower electronic states, in our DFT code, 5 runs (577 atoms): 94 to 106 s each on one H100.", "HSE06 single point of the host alone in the dipole's cell, with a search for lower electronic states, in our DFT code (576 atoms): 93 s on one H100.", "r²SCAN relaxation of carriers that the clean core traps, in the dipole's cell, with a search for lower electronic states, in our DFT code, 6 runs (576 atoms): 62 to 359 s each on one H100.", "HSE06 single point of carriers that the clean core traps, in the dipole's cell, with a search for lower electronic states, in our DFT code, 3 runs (576 atoms): 88 to 90 s each on one H100.", "dielectric-dependent r²SCAN hybrid single point of the defect in the dipole's cell, with a search for lower electronic states, in our DFT code (577 atoms): 126 s on one H100.", "dielectric-dependent r²SCAN hybrid single point of the host alone in the dipole's cell, with a search for lower electronic states, in our DFT code (576 atoms): 127 s on one H100.", "r²SCAN relaxation of the host alone in the perfect supercell, with a search for lower electronic states, in our DFT code (576 atoms): 36 s on one H100.", "r²SCAN relaxation of the defect in the perfect supercell, with a search for lower electronic states, in our DFT code, 15 runs (577 atoms): 52 to 105 s each on one H100.", "HSE06 single point of the defect in the perfect supercell, with a search for lower electronic states, in our DFT code, 3 runs (577 atoms): 94 to 104 s each on one H100.", "HSE06 single point of the host alone in the perfect supercell, with a search for lower electronic states, in our DFT code (576 atoms): 92 s on one H100.", "dielectric-dependent r²SCAN hybrid single point of the defect in the perfect supercell, with a search for lower electronic states, in our DFT code (577 atoms): 140 s on one H100.", "dielectric-dependent r²SCAN hybrid single point of the host alone in the perfect supercell, with a search for lower electronic states, in our DFT code (576 atoms): 130 s on one H100."]}